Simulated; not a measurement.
{"formula": "Ba2Au3InGa4", "space_group": "P-4m2", "property": "relaxed structure and formation energy", "method": {"name": "r²SCAN", "program": "our DFT code", "known_error": "On alloys and other crystals with few anions or none in our tests, it missed measured formation enthalpies by 0.05 eV per atom and volumes by 1.5% on average. Its competing phases and elements may have used any of our builds. Put on one zero, their energies agreed within 0.13 meV per atom in nine of ten, but about one magnetic run in fifty ended in another state."}, "notes": ["A learned potential took the relaxation's first steps, and DFT finished it. No distortion of lower symmetry was looked for, except any that an order of spins or orbitals brings, so the crystal may be unstable against one.", "The values with spin–orbit coupling rest on a further run, with no atom moved. All the others leave it out. In our tests on six compounds, our DFT code and VASP differed by 0.01 eV per atom on average in the coupling's effect on the formation energy.", "The hull is built from a list of measured and predicted phases of these elements, in the same method. Most of those were relaxed by a learned potential and then loosely by DFT, which in a few left the potential's cell as it was.", "In our tests the cohesive energies of 22 transition metals missed by 0.4 eV per atom on average, and a compound carries its elements' errors in proportion.", "The states at the Fermi level are averaged over about 0.1 eV.", "A label such as Au1 counts that element's sites, in the structure's order.", "The formation energy is relative to bcc Ba, fcc Au, tetragonal In and α-Ga.", "Our list of phases has no other structure of this formula, so none was compared."], "values": {"formation_energy_eV_per_atom": -0.602, "energy_above_hull_meV_per_atom": 16, "cohesive_energy_eV_per_atom": 3.41, "band_gap_eV": 0.0, "states_at_fermi_level_per_eV_per_atom": 0.47, "unenhanced_sommerfeld_coefficient_mJ_per_K2_per_mol_of_atoms": 1.11, "density_g_per_cm3": 8.95, "volume_Å3_per_atom": 23.37, "magnetic_order": "none", "formation_energy_with_spin_orbit_eV_per_atom": -0.615, "band_gap_with_spin_orbit_eV": 0.0, "states_at_fermi_level_with_spin_orbit_per_eV_per_atom": 0.47, "dimensions_of_bonding": 3, "is_polar": false, "nearest_neighbours_Å": {"Au–Ga": 2.65, "In–Ga": 2.77, "Ba–Ga": 3.49}, "neighbours": {"Ba": "8 Ga (4 at 3.49 and 4 at 3.54 Å), 6 Au (4 at 3.53 and 2 at 3.65 Å) and 2 In at 3.65 Å", "Au1": "4 Ga at 2.77 Å, 4 In at 3.25 Å and 4 Ba at 3.65 Å [distorted cuboctahedron]", "Au2": "5 Ga at 2.65 Å and 4 Ba at 3.53 Å", "In": "4 Ga at 2.77 Å, 4 Au at 3.25 Å and 4 Ba at 3.65 Å [distorted cuboctahedron]", "Ga1 and Ga2": "4 Au at 2.65 Å, 4 Ga at 3.25 Å and 4 Ba at 3.54 Å", "Ga3": "3 Au (1 at 2.65 and 2 at 2.77 Å), 2 In at 2.77 Å and 4 Ba at 3.49 Å"}, "lowest_mixture_of_other_formulas": [{"formula": "BaAuGa3", "space_group": "Cmcm", "share_of_atoms": 0.5, "formation_energy_eV_per_atom": -0.594, "structure_is_by_analogy": true}, {"formula": "BaAu2Ga2", "space_group": "P4/nmm", "share_of_atoms": 0.25, "formation_energy_eV_per_atom": -0.625, "structure_is_by_analogy": true}, {"formula": "BaAu2In2", "space_group": "Pnma", "share_of_atoms": 0.25, "formation_energy_eV_per_atom": -0.658, "structure_is_from": "the Materials Project"}], "energy_above_that_mixture_meV_per_atom": 16}, "structure": {"cell": {"a": 4.596, "c": 11.066}, "sites": [["Ba", "2g", 0, 0.5, 0.2566], ["Au", "1a", 0, 0, 0], ["Au", "2g", 0, 0.5, 0.62], ["In", "1b", 0.5, 0.5, 0], ["Ga", "1c", 0.5, 0.5, 0.5], ["Ga", "1d", 0, 0, 0.5], ["Ga", "2g", 0, 0.5, 0.8595]], "relaxed_in": "r²SCAN", "before_relaxation": {"source": "a calculated one from the Alexandria database", "space_group": "P-4m2", "cell": {"a": 4.668, "c": 11.087}, "sites": [["Ba", "2g", 0, 0.5, 0.2564], ["Au", "1a", 0, 0, 0], ["Au", "2g", 0, 0.5, 0.6198], ["In", "1b", 0.5, 0.5, 0], ["Ga", "1c", 0.5, 0.5, 0.5], ["Ga", "1d", 0, 0, 0.5], ["Ga", "2g", 0, 0.5, 0.8592]]}}, "notes_on_the_results": {"notes": ["No lower state came from starting with parallel spins."]}, "run_times": {"relaxation_and_ground_state": ["The learned potential PET-MAD, first guess at the structure, which DFT may not use (10 atoms): 13 s on 4 vCPUs (AMD EPYC).", "Our DFT code, r²SCAN single point, 5 runs (10 atoms): from 13 s (128 k-points, light settings) to 29 s (384 k-points) on 4 vCPUs (AMD EPYC), summing to 1.7 min.", "Our DFT code, r²SCAN relaxation, 2 runs (10 atoms, 4 steps): 14 s (192 k-points) and 16 s (384 k-points) on 16 vCPUs (AMD EPYC).", "Our DFT code, r²SCAN single point with band energies (10 atoms, 196 k-points, bands at 111 k-points): 16 s on 16 vCPUs (AMD EPYC).", "Our DFT code, r²SCAN single point with density of states (10 atoms, 147 k-points, 1,176-point k-mesh for the density of states): 18 s on 16 vCPUs (AMD EPYC).", "Our DFT code, r²SCAN+SOC single point with density of states (10 atoms, 147 k-points, 1,176-point k-mesh for the density of states): 48 s on 16 vCPUs (AMD EPYC).", "Together these used 38 vCPU-minutes."]}}